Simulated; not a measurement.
{"formula": "BaSnO3", "space_group": "Pm-3m", "property": "Seebeck coefficient against doping and temperature", "of": {"carriers": "electrons"}, "method": {"name": "Boltzmann equation at a constant relaxation time, on r²SCAN's bands with spin–orbit coupling", "program": "The DFT code and BoltzTraP2 26.3.1", "known_error": "In our only tests with gaps over 1 eV in r²SCAN, on three oxides and TiCoSb, whose gaps reach 2.2 eV, it fell short of all 14 measured coefficients, typically by a third."}, "notes": ["BoltzTraP2 interpolated the bands from 116 k-points that symmetry leaves distinct, and misses further points near the edges by about 1 meV.", "Each mass is that of one parabolic band with as many electrons and the same conductivity or Seebeck coefficient.", "While one sign of carrier conducts, the coefficient depends on how the relaxation time changes with energy, and not on its length. The second set of values has scattering in proportion to the density of states, which in doped crystals missed measurements by more, nearly always falling short, and sometimes had the wrong sign.", "The highest power factor is sought among the dopings of 10¹⁷ to 10²¹ per cm³ that give the coefficient the carriers' own sign, and leave the Fermi level within 0.5 eV of the gap.", "Doping only moves the Fermi level in the static crystal's bands, which is crude at 10²¹ per cm³. Phonon drag and polarons are left out, and whether the crystal can be so doped or so heated isn't calculated.", "The remaining notes are on the crystal's structure and ground state.", "The gap of an oxide of Zn, Cd, In or tetravalent Sn in r²SCAN is often half the real one."], "caution": "Some of these results are doubtful; see the notes after them.", "values": {"net_doping_per_cm3": [1e+18, 1e+19, 1e+20, 1e+21], "seebeck_coefficient_microvolt_per_K": {"300 K": [-286, -115, -30, null], "600 K": [-375, -188, -59, null], "900 K": [-430, -238, -86, null]}, "seebeck_coefficient_with_scattering_by_density_of_states_microvolt_per_K": {"300 K": [-237, -81, -15, null], "600 K": [-325, -143, -31, null], "900 K": [-377, -188, -49, null]}, "conductivity_over_relaxation_time_1e18_per_ohm_m_s": {"300 K": [0.14, 1.4, 12, null], "600 K": [0.13, 1.3, 12, null], "900 K": [0.13, 1.3, 11, null]}, "undoped_seebeck_coefficient_microvolt_per_K": {"900 K": -685}, "undoped_seebeck_coefficient_with_scattering_by_density_of_states_microvolt_per_K": {"900 K": -810}, "undoped_conductivity_over_relaxation_time_1e18_per_ohm_m_s": {"900 K": 0.0009}, "undoped_carriers_of_each_sign_per_cm3": {"900 K": 6400000000000000.0}, "fermi_level_above_the_conduction_band_bottom_eV": {"300 K": [-0.02, 0.08, 0.36, null], "600 K": [-0.09, 0.05, 0.35, null], "900 K": [-0.19, 0.01, 0.34, null]}, "conductivity_mass_in_electron_masses": {"300 K": [0.2, 0.21, 0.24, null], "600 K": [0.21, 0.21, 0.24, null], "900 K": [0.22, 0.22, 0.25, null]}, "seebeck_mass_in_electron_masses": {"300 K": [0.2, 0.2, 0.21, null], "600 K": [0.2, 0.2, 0.21, null], "900 K": [0.2, 0.2, 0.22, null]}, "highest_power_factor_over_relaxation_time_1e10_W_per_m_K2_s": {"300 K": 1.8, "600 K": 5.0, "900 K": 9.1}, "doping_at_that_power_factor_per_cm3": {"300 K": 7e+18, "600 K": 2e+19, "900 K": 4e+19}, "seebeck_coefficient_at_that_power_factor_microvolt_per_K": {"300 K": -134, "600 K": -135, "900 K": -134}, "gap_of_these_bands_eV": 1.57}, "structure": {"cell": {"a": 4.131}, "sites": [["Ba", "1a", 0, 0, 0], ["Sn", "1b", 0.5, 0.5, 0.5], ["O", "3c", 0, 0.5, 0.5]], "relaxed_in": "r²SCAN", "starting_structure": "a calculated one from the Open Quantum Materials Database"}, "ground_state": {"method": "r²SCAN", "program": "dft", "energy_above_hull_meV_per_atom": 0, "magnetic_order": "none"}, "notes_on_the_results": {"notes": ["The bands have a gap of 1.57 eV, against a gap of 1.57 eV without spin–orbit coupling.", "Within 0.3 eV of their bottom, the conduction bands have minima at Γ (one valley).", "The undoped values hang on the gap, and the coefficient above all on the assumption that electrons and holes have the same relaxation time. At 900 K they hold only for a perfect crystal, since a real one's defects can outnumber so few carriers. At 900 K the coefficient can be tens of μV/K off, since the sums count no state over 18 kT from the Fermi level. At 300 and 600 K the gap is too wide for the sums to give them.", "A null Seebeck coefficient at one doping is where the Fermi level would lie over 0.5 eV beyond the gap, which wasn't calculated.", "The remaining notes are on the crystal's structure and ground state.", "The crystal's relaxation began in space group Imma with 10 atoms in the primitive cell, and ended within 0.03 Å of the higher symmetry of space group Pm-3m."]}, "run_times": {"this_property": ["r²SCAN+SOC single point with band energies, 2 runs (5 atoms, 128 k-points): 9 s (bands at 8 k-points) and 11 s (bands at 35 k-points) on 4 vCPUs (AMD EPYC).", "r²SCAN+SOC single point with band energies (5 atoms, 128 k-points, bands at 113 k-points): 9 s on 16 vCPUs (AMD EPYC).", "BoltzTraP2, band interpolation and Boltzmann transport (5 atoms, 7 bands, 116 irreducible k-points): 7 s on 4 vCPUs (AMD EPYC).", "BoltzTraP2, band interpolation and search for valleys (5 atoms, 7 bands, 116 irreducible k-points): 4 s on 4 vCPUs (AMD EPYC).", "Together these used 4.5 vCPU-minutes."]}}